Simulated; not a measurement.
{"formula": "Ca2Rh4SnSb3", "space_group": "P-4m2", "property": "electric field gradients and quadrupole couplings", "method": {"name": "r²SCAN", "program": "dft", "known_error": "In our tests on 74 crystals, 83 quadrupole couplings of various elements lay typically 10% from the measured ones, and within 25% four times in five, though small ones can be far off."}, "notes": ["The gradients are for atoms at rest. Vzz is the tensor's principal value of largest size. A coupling is the size of eQVzz/h, for the isotope's tabulated quadrupole moment Q (Stone, IAEA, INDC(NDS)-0833, 2021). A site's number counts its element's sites in the structure's order.", "Spin–orbit coupling is left out, which can move the gradients at and beside Sn and Sb. In our tests it moved some heavy elements' by next to nothing, and Bi's in Bi₂Se₃ by over half."], "caution": "Some of these results are doubtful; see the notes after them.", "values": {"sites": {"Ca": {"Vzz_1e21_V_per_m2": 0.81, "asymmetry": 0.51, "isotope": "43Ca", "quadrupole_coupling_size_MHz": 0.8, "highest_NQR_line_MHz": 0.167}, "Rh1": {"Vzz_1e21_V_per_m2": -1.64, "asymmetry": 0.0}, "Rh2": {"Vzz_1e21_V_per_m2": -1.22, "asymmetry": 0.0}, "Rh3": {"Vzz_1e21_V_per_m2": 4.05, "asymmetry": 0.76}, "Sn": {"Vzz_1e21_V_per_m2": -14.2, "asymmetry": 0.0}, "Sb1": {"Vzz_1e21_V_per_m2": -12.7, "asymmetry": 0.0, "Vzz_axis": "along c", "isotope": "121Sb", "quadrupole_coupling_size_MHz": 166, "highest_NQR_line_MHz": 49.9}, "Sb2": {"Vzz_1e21_V_per_m2": -8.16, "asymmetry": 0.2, "Vzz_axis": "along c (towards a neighbouring Rh)", "isotope": "121Sb", "quadrupole_coupling_size_MHz": 107, "highest_NQR_line_MHz": 31.9}}}, "structure": {"cell": {"a": 4.4, "c": 10.888}, "sites": [["Ca", "2g", 0, 0.5, 0.2475], ["Rh", "1a", 0, 0, 0], ["Rh", "1b", 0.5, 0.5, 0], ["Rh", "2g", 0, 0.5, 0.6326], ["Sn", "1c", 0.5, 0.5, 0.5], ["Sb", "1d", 0, 0, 0.5], ["Sb", "2g", 0, 0.5, 0.8677]], "relaxed_in": "r²SCAN", "starting_structure": "a calculated one from the Alexandria database"}, "ground_state": {"method": "r²SCAN", "program": "dft", "energy_above_hull_meV_per_atom": 40, "magnetic_order": "none"}, "notes_on_the_results": {"notes": ["By Löwdin's projections, Sb1's p orbital along the axis of Vzz holds 1.27 electrons, and the two across it 1.06 each on average; Sb2's p orbital along the axis of Vzz holds 1.16 electrons, and the two across it 1.16 each on average. These counts move charge from anions to cations, so they compare only between sites with like neighbours, and to about 0.03 electron. In our tests such counts followed large changes of a gradient, but not always those of about 10%.", "At Ca, Rh1, Rh2, Rh3 and Sn, a coarser mesh of k-points may change the gradient by up to a quarter, or by 0.04 × 10²¹ V/m² where it is small."]}, "run_times": {"this_property": ["r²SCAN single point with electric field gradients (10 atoms, 1,960 k-points): 35 s on 16 vCPUs (AMD EPYC).", "r²SCAN single point with electric field gradients (10 atoms, 864 k-points): 57 s on 4 vCPUs (AMD EPYC).", "r²SCAN single point (10 atoms, 384 k-points): 51 s on 4 vCPUs (AMD EPYC).", "Together these used 17 vCPU-minutes."]}}